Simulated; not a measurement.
{"formula": "LaBiO2Cl2", "space_group": "P4mm", "property": "refractive index and optical absorption", "method": {"name": "r²SCAN with spin–orbit coupling, by independent particles, with the shift that would give HSE06's gap without the coupling, and without excitons, local fields or phonons", "program": "dft", "known_error": "In our tests it missed 15 measured gaps of compounds of Tl, Pb or Bi by 0.4 eV on average, mostly too low, and eight refractive indices were 4% too high."}, "notes": ["Each transition is smeared by 0.1 eV, which limits how well an onset is placed.", "r²SCAN misplaces the f levels of La, so the transitions from or to them are unreliable.", "The remaining notes are on the crystal's structure and ground state.", "With spin–orbit coupling a gap in r²SCAN is usually too narrow, so it needn't be nearer the real one than the gap without."], "structure": {"cell": {"a": 4.016, "c": 7.152}, "sites": [["La", "1a", 0, 0, 0], ["Bi", "1b", 0.5, 0.5, 0.3457], ["O", "2c", 0.5, 0, 0.1871], ["Cl", "1a", 0, 0, 0.5603], ["Cl", "1b", 0.5, 0.5, 0.8362]], "relaxed_in": "r²SCAN", "starting_structure": "a calculated one from the Open Quantum Materials Database"}, "values": {"refractive_index_at_long_wavelengths": 2.2, "electronic_permittivity": 4.85, "refractive_index_at_589_nm": 2.28, "refractive_index_at_589_nm_by_polarisation": {"across c": 2.32, "along c": 2.2}, "birefringence_at_long_wavelengths": 0.104, "birefringence_at_589_nm": 0.117, "abbe_number": 19, "onset_of_direct_absorption_at_1_per_μm_eV": 3.5, "onset_above_band_gap_eV": 0.36, "onset_of_direct_absorption_at_10_per_μm_eV": 4.09, "direct_absorption_at_589_nm_per_μm": 0, "efficiency_of_an_ideal_solar_cell_0.5_μm_thick_by_direct_absorption_percent": 1.1}, "ground_state": {"method": "r²SCAN", "program": "dft", "energy_above_hull_meV_per_atom": 30, "magnetic_order": "none"}, "notes_on_the_results": {"notes": ["Every transition is moved up by 0.66 eV, which without the coupling would make the least direct gap 3.85 eV, as in HSE06. The coupling narrows r²SCAN's least direct gap by 0.39 eV, to 2.81 eV, which the shift makes 3.46 eV. It narrows r²SCAN's band gap by 0.40 eV, and the same change turns the 3.54 eV in HSE06 into 3.14 eV.", "Some polarisation reaches 1 per μm at 3.46 eV, and at 3.69 eV all of them do, a spread of 0.23 eV. By axis, it is first reached at 3.69 eV across c and 3.46 eV along c.", "Up to 10 eV, the mean ε₂, smoothed by 0.1 eV, has peaks of 6.8 at 7.9 eV and 4.6 at 9.6 eV.", "Sunlight (AM1.5G) offers 1.2 mA/cm² above the band gap of 3.14 eV, of which a film 500 nm thick on a mirror, with no reflection at its front, absorbs 0.4 by direct transitions. With only the radiative loss of a perfect absorber with that gap, a film's efficiency would be 1.1%. With so indirect a gap a real film also absorbs with a phonon's help, as silicon does, and could be far more efficient.", "Without the coupling, by the same functional and shift, absorption would reach 1 per μm at 3.95 eV, which is 0.41 eV above its band gap of 3.54 eV; the spread between polarisations would be 0.36 eV; the index at 589 nm would be 2.23; the Abbe number would be 25.2; a film's efficiency would be 0.1%.", "The remaining notes are on the crystal's structure and ground state.", "The crystal lies 30 meV per atom above another structure of this formula, one from our own calculations in space group Imma.", "Without spin–orbit coupling, a wide gap in r²SCAN of an oxide of Bi is typically within about 10% of the measured edge of absorption."]}, "run_times": {"this_property": ["r²SCAN single point, 2 runs (6 atoms): 4 s (72 k-points) and 12 s (384 k-points) on 4 vCPUs (Intel Xeon).", "HSE06 single point with band energies (6 atoms, 72 k-points, bands at 2 k-points): 10 s on 16 vCPUs (Intel Xeon).", "r²SCAN+SOC single point with band energies (6 atoms, 72 k-points, with a search for the band edges over many further k-points): 11 s on 16 vCPUs (Intel Xeon).", "r²SCAN+SOC single point with independent-particle optics (6 atoms, 128 k-points, 27,648-point k-mesh for the optics, 124 bands): 10 min on 16 vCPUs (Intel Xeon).", "r²SCAN single point with independent-particle optics (6 atoms, 128 k-points, 27,648-point k-mesh for the optics, 62 bands): 89 s on 16 vCPUs (Intel Xeon).", "r²SCAN single point with independent-particle optics (6 atoms, 150 k-points, 75-point k-mesh for the optics, 62 bands, k·p interpolation between the k-points): 35 s on 4 vCPUs (Intel Xeon).", "Together these used 3.3 vCPU-hours."]}}